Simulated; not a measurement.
{"formula": "Ba4InGe3", "space_group": "Pmm2", "property": "magnetic moments under pressure", "method": {"name": "r²SCAN, from cells of slightly less and more volume with the shape and atoms relaxed, at 0 K", "program": "dft", "known_error": "In our tests of r²SCAN on three strongly magnetic metals, the net moment's fall with pressure was within 12% of the measured one in two of them, but three times too small in YFe₂, and in 29 crystals whose d ln m/d ln V was 1 or more, another meta-GGA found no magnetic order in half, and typically differed by a factor of two in the rest."}, "caution": "The crystal's structure or ground state is in some doubt; see the notes after the results.", "values": {"log_moment_slope_with_log_volume": -1.42, "hydrostatic_bulk_modulus_GPa": 30.0}, "structure": {"cell": {"a": 4.454, "b": 5.11, "c": 12.393}, "sites": [["Ba", "1a", 0, 0, 0], ["Ba", "1b", 0, 0.5, 0.4794], ["Ba", "1c", 0.5, 0, 0.2607], ["Ba", "1d", 0.5, 0.5, 0.7686], ["In", "1a", 0, 0, 0.6877], ["Ge", "1b", 0, 0.5, 0.1908], ["Ge", "1c", 0.5, 0, 0.5521], ["Ge", "1d", 0.5, 0.5, 0.0664]], "relaxed_in": "r²SCAN", "starting_structure": "a calculated one from the Alexandria database"}, "ground_state": {"method": "r²SCAN", "program": "dft", "energy_above_hull_meV_per_atom": 18, "magnetic_order": "ferromagnetic", "kind_of_order_is_decided_in_this_method": false}, "notes_on_the_results": {"notes": ["With 2% less and more volume (steps of 0.02 in ln V), and the shape and atoms relaxed, in the same magnetic order, the pressure changes by +0.63 and −0.57 GPa, which is a bulk modulus of 30.0 GPa. Each 1% of volume changes a by 0.34%, b by 0.23% and c by 0.43%.", "The integral of the spin density's size, which is 0.07 μB per atom, changes by +2.94% when squeezed and by −2.73% when stretched, so d ln m/d ln V is −1.42. The net moment changes by +0.017 and −0.015 μB per formula unit.", "The remaining notes are on the crystal's structure and ground state.", "The magnetic order is undecided, since no order with opposed spins was tried. DFT often gives a metal weak moments that the real one lacks, so this one's may not be real."]}, "run_times": {"this_property": ["r²SCAN relaxation in a fixed cell, 8 runs (8 atoms, 324 k-points, spin-polarised): from 24 s (1 step) to 66 s (4 steps) on 16 vCPUs (AMD EPYC), summing to 7.0 min."]}}